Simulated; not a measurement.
{"formula": "TiNbWZn", "space_group": "P4mm", "property": "Bader charges", "method": {"name": "r²SCAN, with Bader's analysis of the density", "program": "our DFT code", "known_error": "In our tests on over 100 crystals, our DFT code's and VASP's mean charges of an element differed by 0.01 e in the median, and by about 0.3 e at most, in perchlorates, where our DFT code's match a calculation with all the electrons."}, "notes": ["A Bader charge is not an oxidation state: in a salt it's usually smaller, and in an alloy it also counts how the atoms share the space.", "Our own script averages the atoms' charges, and gives any maximum of the density on a bond between two like atoms of a non-metal or metalloid to those atoms.", "Electrons between the atoms, as in an electride, count as an atom's unless the density has a maximum there.", "The values leave out spin–orbit coupling."], "values": {"mean_charges_e": {"Ti": 1.21, "Nb": 0.64, "W": -1.04, "Zn": -0.81}, "mean_basin_volumes_Å3": {"Ti": 10.7, "Nb": 15.6, "W": 21.0, "Zn": 17.2}}, "structure": {"cell": {"a": 3.263, "c": 6.053}, "sites": [["Ti", "1a", 0, 0, 0], ["Nb", "1a", 0, 0, 0.4901], ["W", "1b", 0.5, 0.5, 0.2474], ["Zn", "1b", 0.5, 0.5, 0.7557]], "relaxed_in": "r²SCAN", "starting_structure": "a calculated one from the Alexandria database"}, "ground_state": {"method": "r²SCAN", "program": "our DFT code", "energy_above_hull_meV_per_atom": 68, "magnetic_order": "none"}, "run_times": {"this_property": ["Our DFT code, r²SCAN single point with Bader charges (4 atoms, 3,200 k-points): 35 s on 4 vCPUs (AMD EPYC)."]}}